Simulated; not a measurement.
{"formula": "Pd2AuIn", "space_group": "Fm-3m", "property": "band gap", "method": {"name": "HSE06, without phonons or spin–orbit coupling", "program": "dft", "known_error": "In our tests HSE06 closed several narrow gaps, of up to 0.3 eV, and an optical one of 0.75 eV. A zero can also be false where the real crystal has a lower symmetry."}, "structure": {"cell": {"a": 6.44}, "sites": [["Pd", "8c", 0.25, 0.25, 0.25], ["Au", "4a", 0, 0, 0], ["In", "4b", 0.5, 0.5, 0.5]], "relaxed_in": "r²SCAN", "starting_structure": "a calculated one from the Materials Project"}, "values": {"band_gap_eV": 0.0, "band_gap_with_spin_orbit_eV": null}, "ground_state": {"method": "r²SCAN", "program": "dft", "energy_above_hull_meV_per_atom": 34, "band_gap_eV": 0.0, "band_gap_with_spin_orbit_eV": 0.0, "magnetic_order": "none"}, "notes_on_the_results": {"notes": ["HSE06 with spin–orbit coupling wasn't run, since so plain a metal would have no gap with it either.", "The remaining notes are on the crystal's structure and ground state.", "The crystal lies 34 meV per atom above another structure of this formula, one from OQMD in space group P4/mmm."]}, "run_times": {"this_property": ["HSE06 single point with band energies (4 atoms, 6×6×6 k-mesh, bands at 4 k-points): 9 s on 16 vCPUs (AMD EPYC)."]}}